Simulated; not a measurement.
{"formula": "Cs2ScGaTe4", "space_group": "Fddd", "property": "electric field gradients and quadrupole couplings", "method": {"name": "r²SCAN+rVV10", "program": "dft", "known_error": "In our tests on 74 crystals, 83 quadrupole couplings of various elements lay typically 10% from the measured ones, and within 25% four times in five, though small ones can be far off."}, "notes": ["The gradients are for atoms at rest. Vzz is the tensor's principal value of largest size. A coupling is the size of eQVzz/h, for the isotope's tabulated quadrupole moment Q (Stone, IAEA, INDC(NDS)-0833, 2021).", "Spin–orbit coupling is left out, which can move the gradients at and beside Te. In our tests it moved some heavy elements' by next to nothing, and Bi's in Bi₂Se₃ by over half.", "The remaining notes are on the crystal's structure and ground state.", "The gap in r²SCAN+rVV10 is typically 20 to 30% too narrow, by our tests."], "values": {"sites": {"Cs": {"Vzz_1e21_V_per_m2": 5.19, "asymmetry": 0.39, "isotope": "133Cs", "quadrupole_coupling_size_MHz": 0.431, "highest_NQR_line_MHz": 0.091}, "Sc": {"Vzz_1e21_V_per_m2": 0.46, "asymmetry": 0.74, "isotope": "45Sc", "quadrupole_coupling_size_MHz": 2.44, "highest_NQR_line_MHz": 0.491}, "Ga": {"Vzz_1e21_V_per_m2": -1.51, "asymmetry": 0.0, "Vzz_axis": "along a", "isotope": "69Ga", "quadrupole_coupling_size_MHz": 6.25, "highest_NQR_line_MHz": 3.13}, "Te": {"Vzz_1e21_V_per_m2": 36.7, "asymmetry": 0.04}}}, "structure": {"origin_choice": 2, "cell": {"a": 6.525, "b": 15.058, "c": 27.286}, "sites": [["Cs", "16g", 0.125, 0.125, 0.3046], ["Sc", "8a", 0.125, 0.125, 0.125], ["Ga", "8b", 0.125, 0.125, 0.625], ["Te", "32h", 0.1101, 0.2735, 0.8196]], "relaxed_in": "r²SCAN+rVV10", "starting_structure": "a calculated one from the Alexandria database"}, "ground_state": {"method": "r²SCAN+rVV10", "program": "dft", "energy_above_hull_meV_per_atom": 66, "magnetic_order": "none"}, "notes_on_the_results": {"notes": ["By Löwdin's projections, Ga's p orbital along the axis of Vzz holds 0.70 electrons, and the two across it 0.66 each on average. These counts move charge from anions to cations, so they compare only between sites with like neighbours, and to about 0.03 electron. In our tests an imbalance of under 0.2 electron followed the gradient poorly."]}, "run_times": {"this_property": ["r²SCAN+rVV10 single point with electric field gradients (16 atoms, 81 k-points): 28 s on 16 vCPUs (Intel Xeon).", "r²SCAN+rVV10 single point (16 atoms, 81 k-points): 37 s on 16 vCPUs (Intel Xeon).", "Together these used 17 vCPU-minutes."]}}